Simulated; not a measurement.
{"formula": "La8Co2Pt3", "space_group": "C2/m", "property": "relaxed structure and formation energy", "method": {"name": "r²SCAN", "program": "our DFT code", "known_error": "On alloys and other crystals with few anions or none in our tests, it missed measured formation enthalpies by 0.05 eV per atom and volumes by 1.5% on average. Its competing phases and elements may have used any of our builds. Put on one zero, their energies agreed within 0.13 meV per atom in nine of ten, but about one magnetic run in fifty ended in another state."}, "notes": ["A learned potential took the relaxation's first steps, and DFT finished it. No distortion of lower symmetry was looked for, except any that an order of spins or orbitals brings, so the crystal may be unstable against one.", "The values with spin–orbit coupling rest on a further run, with no atom moved. All the others leave it out. In our tests on six compounds, our DFT code and VASP differed by 0.01 eV per atom on average in the coupling's effect on the formation energy.", "The hull is built from a list of measured and predicted phases of these elements, in the same method. Most of those were relaxed by a learned potential and then loosely by DFT, which in a few left the potential's cell as it was.", "In our tests the cohesive energies of 22 transition metals missed by 0.4 eV per atom on average, and a compound carries its elements' errors in proportion.", "The states at the Fermi level are averaged over about 0.1 eV.", "A label such as La1 counts that element's sites, in the structure's order.", "The formation energy is relative to double hcp La, ferromagnetic fcc Co (lower in r²SCAN than its usual form) and fcc Pt.", "Our list of phases has no other structure of this formula, so none was compared.", "r²SCAN puts the magnetic metals Cr, Fe and Co too low in energy beside many of their compounds, so one that has been made can seem unstable, most of all where that element is among its competing phases. In our tests, the formation energies of CoSb, Co₂P, Zr₂Co, HfCo₂, FeGe, FeSi and Cr₃Si lay about 0.1 to 0.2 eV per atom above measured ones, but those of Pt's alloys with Cr or Fe (CrPt₃, FePt, FePt₃ and Fe₃Pt) lay about as far below."], "values": {"formation_energy_eV_per_atom": -0.547, "energy_above_hull_meV_per_atom": 113, "cohesive_energy_eV_per_atom": 5.0, "band_gap_eV": 0.0, "states_at_fermi_level_per_eV_per_atom": 0.78, "unenhanced_sommerfeld_coefficient_mJ_per_K2_per_mol_of_atoms": 1.84, "density_g_per_cm3": 7.43, "volume_Å3_per_atom": 31.21, "magnetic_order": "none", "formation_energy_with_spin_orbit_eV_per_atom": -0.527, "band_gap_with_spin_orbit_eV": 0.0, "states_at_fermi_level_with_spin_orbit_per_eV_per_atom": 0.79, "dimensions_of_bonding": 3, "is_polar": false, "nearest_neighbours_Å": {"La–Co": 2.6, "La–Pt": 2.92}, "neighbours": {"La1": "1 Co at 2.89 Å and 3 Pt (2 at 2.93 and 1 at 2.99 Å)", "La2": "1 Co at 2.60 Å, 2 Pt at 2.92 Å and 4 La (2 at 3.85 and 2 at 3.91 Å)", "La3": "2 Co at 2.83 and 2.88 Å, 2 Pt at 2.93 and 3.00 Å and 4 La at 3.85 to 3.93 Å", "Co": "6 La at 2.60 to 2.89 Å [octahedron, uneven bonds, angles 85 to 98°]", "Pt1": "6 La (2 at 2.99 and 4 at 3.00 Å) [octahedron, angles 85 to 95°]", "Pt2": "6 La (2 at 2.92 and 4 at 2.93 Å) [octahedron, angles 82 to 100°]"}, "lowest_mixture_of_other_formulas": [{"formula": "La7Pt3", "space_group": "P6_3mc", "share_of_atoms": 0.769, "formation_energy_eV_per_atom": -0.844, "structure_is_from": "the Materials Project"}, {"formula": "LaCo3", "space_group": "R-3m", "share_of_atoms": 0.154, "formation_energy_eV_per_atom": -0.036, "structure_is_from": "Alexandria"}, {"formula": "LaCo", "space_group": "P6_3/mmc", "share_of_atoms": 0.077, "formation_energy_eV_per_atom": -0.07, "structure_is_from": "our own calculations"}], "energy_above_that_mixture_meV_per_atom": 113}, "structure": {"cell": {"a": 14.551, "b": 8.391, "c": 7.047, "beta": 109.43}, "sites": [["La", "4i", 0.1249, 0, 0.7386], ["La", "4i", 0.3648, 0, 0.2806], ["La", "8j", 0.133, 0.2418, 0.2665], ["Co", "4i", 0.2534, 0, 0.5027], ["Pt", "2a", 0, 0, 0], ["Pt", "4h", 0, 0.2526, 0.5]], "relaxed_in": "r²SCAN", "before_relaxation": {"source": "a calculated one from the Alexandria database", "space_group": "C2/m", "cell": {"a": 14.618, "b": 8.386, "c": 7.042, "beta": 109.69}, "sites": [["La", "4i", 0.1255, 0, 0.7403], ["La", "4i", 0.367, 0, 0.2761], ["La", "8j", 0.1337, 0.2421, 0.267], ["Co", "4i", 0.2527, 0, 0.5053], ["Pt", "2a", 0, 0, 0], ["Pt", "4h", 0, 0.253, 0.5]]}}, "notes_on_the_results": {"notes": ["No lower state came from starting with parallel or opposed spins."]}, "run_times": {"relaxation_and_ground_state": ["The learned potential PET-OMat, first guess at the structure, which DFT may not use (13 atoms): 10 s on 4 vCPUs (Intel Xeon).", "Our DFT code, r²SCAN single point (13 atoms, 30 k-points, spin-polarised): 86 s on 4 vCPUs (AMD EPYC).", "Our DFT code, r²SCAN single point, 11 runs (13 atoms): from 12 s (135 k-points, light settings) to 87 s (135 k-points, spin-polarised, light settings) on 16 vCPUs, summing to 7.8 min.", "Our DFT code, r²SCAN relaxation (13 atoms, 120 k-points, 6 steps): 27 s on 16 vCPUs (AMD EPYC).", "Our DFT code, r²SCAN single point with band energies (13 atoms, 135 k-points, bands at 150 k-points): 32 s on 16 vCPUs (AMD EPYC).", "Our DFT code, r²SCAN single point with density of states (13 atoms, 48 k-points, 384-point k-mesh for the density of states): 23 s on 16 vCPUs (AMD EPYC).", "Our DFT code, r²SCAN+SOC single point with density of states (13 atoms, 48 k-points, 384-point k-mesh for the density of states): 75 s on 16 vCPUs (AMD EPYC).", "Together these used 2.9 vCPU-hours."]}}